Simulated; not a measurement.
{"formula": "BiZnVO5", "space_group": "P2_1/c", "property": "Bader charges", "method": {"name": "r²SCAN, with Bader's analysis of the density", "program": "our DFT code", "known_error": "In our tests on over 100 crystals, our DFT code's and VASP's mean charges of an element differed by 0.01 e in the median, and by about 0.3 e at most, in perchlorates, where our DFT code's match a calculation with all the electrons."}, "notes": ["Sites are numbered by element in the order of the structure's list, and are given only where an element's atoms differ by 0.05 e or more.", "A Bader charge is not an oxidation state: in a salt it's usually smaller, and in an alloy it also counts how the atoms share the space.", "Our own script averages the atoms' charges, and gives any maximum of the density on a bond between two like atoms of a non-metal or metalloid to those atoms.", "The values leave out spin–orbit coupling.", "The remaining notes are on the crystal's structure and ground state.", "With spin–orbit coupling a gap in r²SCAN is usually too narrow, so it needn't be nearer the real one than the gap without."], "caution": "The crystal's structure or ground state is in some doubt; see the notes after the results.", "values": {"mean_charges_e": {"Bi": 1.98, "Zn": 1.43, "V": 2.25, "O": -1.13}, "charges_of_unlike_sites_e": {"O1": -1.07, "O2": -1.12, "O3": -1.23, "O4": -1.13, "O5": -1.11}, "mean_basin_volumes_Å3": {"Bi": 20.2, "Zn": 9.0, "V": 7.6, "O": 15.0}}, "structure": {"cell": {"a": 5.266, "b": 11.692, "c": 7.867, "beta": 112.78}, "sites": [["Bi", "4e", 0.0696, 0.0946, 0.1825], ["Zn", "4e", 0.4504, 0.0823, 0.8286], ["V", "4e", 0.1832, 0.6494, 0.9695], ["O", "4e", 0.1589, 0.1729, 0.6358], ["O", "4e", 0.2483, 0.5756, 0.1707], ["O", "4e", 0.2368, 0.0248, 0.9823], ["O", "4e", 0.2936, 0.5692, 0.8252], ["O", "4e", 0.3197, 0.715, 0.51]], "relaxed_in": "r²SCAN", "starting_structure": "a calculated one from the Materials Project"}, "ground_state": {"method": "r²SCAN", "program": "our DFT code", "energy_above_hull_meV_per_atom": 11, "magnetic_order": "none"}, "notes_on_the_results": {"notes": ["The remaining notes are on the crystal's structure and ground state.", "Learned potentials relaxed some other structures of this formula and put them higher, and DFT didn't calculate them, so one may still be lower.", "The ground state's band edges weren't searched for again with spin–orbit coupling, so its gap with that may be too wide.", "Without spin–orbit coupling, a wide gap in r²SCAN of an oxide of Bi is typically within about 10% of the measured edge of absorption."]}, "run_times": {"this_property": ["Our DFT code, r²SCAN single point with Bader charges (32 atoms, 108 k-points): 28 s on 16 vCPUs (AMD EPYC)."]}}